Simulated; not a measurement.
{"formula": "In2Hf3Se6", "space_group": "C2/m", "property": "electric field gradients and quadrupole couplings", "method": {"name": "r²SCAN+rVV10", "program": "dft", "known_error": "In our tests on 74 crystals, 83 quadrupole couplings of various elements lay typically 10% from the measured ones, and within 25% four times in five, though small ones can be far off."}, "notes": ["The gradients are for atoms at rest. Vzz is the tensor's principal value of largest size. A coupling is the size of eQVzz/h, for the isotope's tabulated quadrupole moment Q (Stone, IAEA, INDC(NDS)-0833, 2021). A site's number counts its element's sites in the structure's order.", "Spin–orbit coupling is left out, which can move the gradients at and beside In and Hf. In our tests it moved some heavy elements' by next to nothing, and Bi's in Bi₂Se₃ by over half."], "values": {"sites": {"In": {"Vzz_1e21_V_per_m2": -2.86, "asymmetry": 0.07, "Vzz_axis": "at 42° to its shortest bond (to Se)", "isotope": "115In", "quadrupole_coupling_size_MHz": 53.5, "highest_NQR_line_MHz": 8.91}, "Hf1": {"Vzz_1e21_V_per_m2": -8.28, "asymmetry": 0.32, "isotope": "177Hf", "quadrupole_coupling_size_MHz": 674, "highest_NQR_line_MHz": 143}, "Hf2": {"Vzz_1e21_V_per_m2": -7.71, "asymmetry": 0.22, "isotope": "177Hf", "quadrupole_coupling_size_MHz": 628, "highest_NQR_line_MHz": 134}, "Se1": {"Vzz_1e21_V_per_m2": 5.62, "asymmetry": 0.69}, "Se2": {"Vzz_1e21_V_per_m2": 5.5, "asymmetry": 0.67}}}, "structure": {"cell": {"a": 6.434, "b": 11.145, "c": 8.211, "beta": 105.26}, "sites": [["In", "4g", 0, 0.1663, 0], ["Hf", "2c", 0, 0, 0.5], ["Hf", "4h", 0, 0.3315, 0.5], ["Se", "4i", 0.2659, 0, 0.2972], ["Se", "8j", 0.2356, 0.1663, 0.7043]], "relaxed_in": "r²SCAN+rVV10", "starting_structure": "a calculated one from the Alexandria database"}, "ground_state": {"method": "r²SCAN+rVV10", "program": "dft", "energy_above_hull_meV_per_atom": 105, "magnetic_order": "none"}, "notes_on_the_results": {"notes": ["By Löwdin's projections, In's p orbital along the axis of Vzz holds 0.37 electrons, and the two across it 0.33 each on average. These counts move charge from anions to cations, so they compare only between sites with like neighbours, and to about 0.03 electron. In our tests an imbalance of under 0.2 electron followed the gradient poorly.", "At Hf1, Hf2, Se1 and Se2, a coarser mesh of k-points may change the gradient by up to a quarter, or by 0.04 × 10²¹ V/m² where it is small."]}, "run_times": {"this_property": ["r²SCAN+rVV10 single point with electric field gradients, 2 runs (11 atoms): 45 s (640 k-points) and 45 s (360 k-points) on 16 vCPUs (Intel Xeon).", "r²SCAN+rVV10 single point (11 atoms, 360 k-points): 53 s on 16 vCPUs (Intel Xeon).", "Together these used 38 vCPU-minutes."]}}